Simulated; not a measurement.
{"material": "amorphous Zn₅₃Hf₁₇Sn₁₆In₁₄ oxide", "nominal_atomic_percent": {"Hf": 7.08, "In": 5.83, "O": 58.33, "Sn": 6.67, "Zn": 22.08}, "how_its_cells_were_made": "The learned potential PET-MAD-S 1.6 cooled 6 melts of about 101 atoms (starting temperature 2700 to 2900 K) at 59 to 63 K/ps, with its pressure corrected to DFT's, to 45% of their starting temperature, and then to 300 K in a few ps. VASP, in r²SCAN+rVV10 without spin, then relaxed each glass's atoms and volume at 0 K. Springs kept the hot anions from pairing. So fast a quench leaves more disorder than a real glass has, and the composition may really crystallise or unmix.", "cell": "Number 3 of 6. One cell's values scatter about the glass's.", "atoms_in_the_cell": {"Hf": 7, "In": 6, "O": 59, "Sn": 7, "Zn": 22}, "structure": {"method": "A learned potential's quench, last relaxed in r²SCAN+rVV10 by our DFT code.", "cubic_cell_side_angstrom": 10.766, "positions_angstrom": {"Hf": [[0.02, 5.43, 4.4], [6.06, 6.46, 5.52], [9.1, 4.65, 9.84], [0.41, 8.61, 3.28], [8.21, 3.86, 6.73], [3.86, 1.79, 10.56], [9.36, 0.98, 8.33]], "In": [[9.29, 8.14, 0.3], [10.59, 2.83, 2.26], [8.29, 6.42, 2.55], [2.21, 0.91, 3.72], [5.23, 1.14, 2.6], [8.76, 8.87, 5.62]], "O": [[9.93, 4.6, 5.98], [9.62, 7.22, 4.2], [8.46, 8.2, 9.16], [0.28, 8.93, 9.97], [10.26, 5.97, 8.84], [8.63, 0.01, 6.63], [8.74, 1.88, 2.62], [6.86, 0.25, 1.48], [1.47, 7.02, 4.2], [4.66, 3.85, 9.67], [0.4, 1.07, 6.98], [4.64, 0.9, 8.94], [7.69, 5.2, 8.26], [5.65, 8.62, 8.81], [2.45, 3.16, 0.3], [4.19, 5.11, 1.41], [10.66, 7.19, 1.77], [7.19, 4.81, 5.17], [7.17, 10.04, 4.14], [1.04, 1.18, 1.94], [1.57, 9.83, 4.46], [3.51, 2.46, 3.2], [9.32, 4.52, 3.22], [1.07, 4.53, 2.7], [7.37, 7.62, 6.53], [3.28, 2.27, 6.05], [1.7, 4.69, 5.46], [9.98, 9.9, 1.5], [6.55, 7.04, 3.68], [3.32, 8.51, 9.87], [6.28, 2.98, 7.05], [4.12, 10.48, 3.76], [9.8, 10.06, 4.08], [5.3, 6.19, 7.48], [7.93, 8.46, 1.91], [4.78, 8.05, 1.88], [1.71, 9.14, 1.65], [6.79, 4.72, 2.35], [10.49, 3.78, 0.29], [5.45, 2.49, 0.94], [2.13, 0.69, 9.94], [6.03, 6.31, 10.32], [6.06, 2.28, 4.15], [5.63, 0.04, 6.52], [9.21, 2.95, 8.27], [10.34, 1.09, 10.06], [3.02, 9.57, 7.12], [1.76, 6.01, 10.39], [10.56, 8.62, 6.67], [3.97, 0.31, 1.09], [8.68, 6.02, 0.46], [8.45, 2.33, 5.32], [7.55, 3.48, 10.51], [4.37, 7.74, 5.35], [7.64, 0.59, 9.24], [1.48, 3.56, 8.24], [2.46, 6.63, 7.38], [0.65, 2.19, 4.54], [4.39, 5.26, 4.62]], "Sn": [[2.87, 6.37, 5.48], [0.75, 10.62, 0.4], [5.96, 4.45, 0.5], [8.43, 10.53, 2.58], [7.67, 3.38, 3.66], [1.38, 2.85, 6.38], [6.93, 7.09, 8.56]], "Zn": [[6.24, 10.4, 8.36], [4.98, 7.95, 10.71], [7.15, 1.57, 0.05], [1.76, 7.87, 10.76], [5.57, 4.37, 8.1], [6.21, 8.83, 2.93], [0.93, 2.61, 9.86], [3.85, 7.83, 8.02], [2.81, 3.87, 2.15], [10.25, 7.84, 8.33], [3.22, 4.9, 10.35], [4.27, 9.74, 5.58], [1.24, 9.83, 6.44], [1.28, 5.51, 8.4], [3.53, 9.48, 2.12], [4.78, 1.7, 7.16], [4.95, 6.22, 2.77], [7.04, 0.83, 5.51], [3.19, 10.23, 8.9], [0.51, 5.51, 1.04], [4.38, 3.29, 4.75], [9.98, 0.97, 5.26]]}}, "density": {"method": "The volume that VASP's r²SCAN+rVV10 gave after the learned potential's quench.", "known_error": "It was 4% from the measured density (root mean square) in 45 oxide glasses and dense films.", "g_per_cm3": 6.86}, "thermal_conductivity": {"method": "Calculated by the harmonic theory of Allen and Feldman, in r²SCAN+rVV10 without spin, by our plane-wave PAW DFT code. That relaxed the cell's atoms again at its volume, to 0.003 eV/Å, and found its force constants by perturbation theory, at 500 eV and Γ. They were interpolated to 4×4×4 wavevectors, with the long-ranged forces of the Born charges. A mode's diffusivity sums its couplings to the others by the heat flux, and we gave that sum's delta function a Gaussian's standard deviation of 0.96 meV, which is four spacings of the lower half of the modes. The modes have Bose–Einstein statistics, and the structure is frozen at every temperature. Anharmonicity, the long free paths of sound waves, any electrons' heat and a film's interfaces are left out.", "known_error": "It usually reads low, and it failed its check on films. For about 55 bulk oxide glasses at room temperature, it gave a median 0.8 of the measured value, and 0.65 to 1.1 for eight in ten. About a quarter of those were measured as diffusivities, which we multiplied by our own heat capacities. For 19 oxide and nitride films the median was 0.8 too, but that range was 0.5 to 1.6, and it predicted the changes between one laboratory's films no better than assuming none. In–Zn and In–Ga–Zn oxides read 0.45 to 0.75, and no oxide of Hf or Zr could be checked. Other temperatures are nearly unchecked, and the cold values can be much lower still, as Si₃N₄'s was at 100 K.", "at_300_k_w_per_m_k": 0.8, "along_x_y_and_z_at_300_k_w_per_m_k": [0.826, 0.789, 0.784], "by_temperature_w_per_m_k": {"100 K": 0.45, "150 K": 0.59, "200 K": 0.687, "250 K": 0.753, "300 K": 0.8, "400 K": 0.856, "500 K": 0.886, "600 K": 0.904}}, "dielectric_response": {"method": "Perturbation theory in r²SCAN+rVV10 by our DFT code, on a shifted 2×2×2 mesh, with the ions' part from the harmonic modes at Γ. One soft mode can dominate that part in a cell.", "known_error": "These weren't themselves checked against measurements. In 356 oxide cells both constants were a median 2% above those of a method in VASP, whose static constant erred by about 25% against measured oxides. That one was 1.6 to 1.8 times too high for five of nine films with much La or Zr, and only 0.4 to 0.6 of the four highest measured constants, those of Nb₂O₅, SrTa₂O₆, LaLuO₃ and a bismuth borate.", "electronic_dielectric_constant": 4.22, "static_dielectric_constant": 15.1, "mean_born_charges_e": {"Hf": 4.93, "In": 3.32, "O": -2.21, "Sn": 4.04, "Zn": 2.16}}, "run_times": ["r²SCAN+rVV10 relaxation, perturbation theory with a field and Allen–Feldman sums in our DFT code (101 atoms): 618 s on 16 vCPUs (AMD EPYC)."]}